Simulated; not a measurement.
{"formula": "Ni4ZnN", "space_group": "C2/c", "property": "Bader charges", "method": {"name": "r²SCAN, with Bader's analysis of the density", "program": "our DFT code", "known_error": "In our tests on over 100 crystals, our DFT code's and VASP's mean charges of an element differed by 0.01 e in the median, and by about 0.3 e at most, in perchlorates, where our DFT code's match a calculation with all the electrons."}, "notes": ["Sites are numbered by element in the order of the structure's list, and are given only where an element's atoms differ by 0.05 e or more.", "A Bader charge is not an oxidation state: in a salt it's usually smaller, and in an alloy it also counts how the atoms share the space.", "Our own script averages the atoms' charges, and gives any maximum of the density on a bond between two like atoms of a non-metal or metalloid to those atoms.", "Electrons between the atoms, as in an electride, count as an atom's unless the density has a maximum there."], "values": {"mean_charges_e": {"Ni": 0.22, "Zn": 0.28, "N": -1.16}, "charges_of_unlike_sites_e": {"Ni1": 0.09, "Ni2": 0.35}, "mean_basin_volumes_Å3": {"Ni": 10.8, "Zn": 11.5, "N": 7.5}}, "structure": {"cell": {"a": 11.394, "b": 4.541, "c": 4.996, "beta": 105.88}, "sites": [["Ni", "8f", 0.0951, 0.0922, 0.9407], ["Ni", "8f", 0.1956, 0.4208, 0.6532], ["Zn", "4e", 0, 0.3906, 0.25], ["N", "4c", 0.25, 0.25, 0]], "relaxed_in": "r²SCAN", "starting_structure": "a calculated one from the Alexandria database"}, "ground_state": {"method": "r²SCAN", "program": "our DFT code", "energy_above_hull_meV_per_atom": 60, "magnetic_order": "none"}, "run_times": {"this_property": ["Our DFT code, r²SCAN single point with Bader charges (12 atoms, 768 k-points): 24 s on 16 vCPUs (AMD EPYC)."]}}